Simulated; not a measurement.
{"property": "core-level binding energies and their shifts (XPS)", "surface": "bare monoclinic ZrO₂(-111)", "species": "EtSH (ethanethiol), adsorbed whole. Its S is bonded to 1 Zr of the surface. It donates 1 hydrogen bond.", "structure_from": "r²SCAN+rVV10 in our DFT code relaxed it, after a search with a learned potential. It's the lowest structure found in which the adsorbate stays whole, and its reactions, which may lead lower, weren't searched for. In that functional it lies at -1.10 eV from the clean slab and the free adsorbate.", "series": ["Core levels after adsorption of H2S and the thiols, RSH, on bare monoclinic ZrO₂(-111), changing the group R", "Core levels after adsorption of ethyl compounds, EtX, on bare monoclinic ZrO₂(-111), changing the head group X", "Core levels after adsorption of EtSH on bare oxides, changing the oxide", "Core levels after adsorption of EtSH on monoclinic ZrO₂(-111), changing how the surface is ended"], "slab": "The slab was cut from the bulk crystal, with 3 trilayers, of which the lowest is held. Its back is bare and relaxed. Here its cell has 72 O, 36 Zr, 2 C, S and 6 H in all, on 1.33 nm², which makes 0.75 of the added species per nm².", "definition": "A binding energy is the energy that takes one electron out of that atom's core shell, with the other electrons relaxed and the nuclei held, as in the main line of an X-ray photoelectron spectrum (XPS). It counts from the clean face's vacuum level, with the substrate's own lines held where they are on the clean face, as spectra are aligned in practice. A measured spectrum counts from the sample's Fermi level, and so lies several eV lower, so it's the distances between the lines here, the substrate's included, that compare with one. A shift is this line less the other, so that a positive one is a higher binding energy. Its initial-state part is the change in the depth of the shell's Kohn–Sham level without a hole, and its final-state part is the rest, which is negative where the hole is better screened. Satellites, multiplets and vibrations are left out.", "method": "Plane-wave PAW DFT in VASP 6.6.1, in r²SCAN, HSE06 and PBEsol, all on that one structure, with a cutoff of 450 eV, real-space projectors, Gaussian smearing of 0.05 eV, the Γ point, and the Coulomb kernel cut off across the vacuum. The PAW files are O, Zr_sv, C, S_GW and H. Each energy is the difference of two self-consistent total energies, with and without the hole (ΔSCF). The hole is spherical and has no spin, and the rest of the core is frozen. The runs have no spin. The electron leaves the slab. Our own classical correction turns the thin slab, with a hole in every cell, into a thick solid with one hole. It treats the hole as a charge in a layered dielectric (after Komsa and Pasquarello, Phys. Rev. Lett. 110, 095505, 2013), whose permittivity is the slab's own answer to a field in r²SCAN. With a hole the bands' fillings are held, with few or no empty bands, so VASP's warnings of too few bands and of their order are expected. The energy is minimised until a step gains under 3 meV, or for at most 16 steps (twice, if those still gain over 30), in PBEsol from the ground state's orbitals, and then in each other functional from the last one's. That aims at the state which grows out of the ground state, though where the hole pulls an empty level down, electrons can drift into it. Charges are Bader's, from critic2, and count the hole's own. They're only a rough guide to a shift, since a hole makes its atom's basin swell, and the border between two atoms of one element moves easily. So a species' gain of Bader electrons overstates what the hole draws from the slab, most of all where its atom is bonded to the surface. A bond here is a distance within about 0.4 Å of the sum of two covalent radii.", "scale": "The calculation gives only differences, so each functional is made to match one measured line of each element, which no shift depends on: S 2p3/2 at 170.2 eV in H2S gas (as given by Jolly, 1980); C 1s at 290.84 eV in CH4 gas (as given by Wang and Chong, 2025); Zr 3d5/2 at 178.8 eV from the Fermi level in zirconium (as given by the X-Ray Data Booklet), with HSE06 made to match r²SCAN on ZrCl4 gas instead; O 1s at 539.9 eV in H2O gas (as given by Ozaki et al., 2016). ", "known_errors": "Our lab check was on OH, water and small molecules on oxides, half of them on TiO₂. r²SCAN missed 14 measured shifts between two lines of one element in one sample by 0.30 eV on average, or 11% of their mean size (HSE06 by 0.31 eV and PBEsol by 0.29 eV), and by 1.1 at most, and had the right sign in 14 of the 14 of 0.2 eV or more. It missed 4 distances between lines of unlike elements by 0.34 eV on average, or 0.16% (HSE06 by 0.26 eV and PBEsol by 0.53 eV), and by 0.5 at most. That met our own marks. It had no case like this one, with such a species on this sort of substrate, so these values' errors may be larger. A transition metal's own line in a compound is less sure: r²SCAN missed 6 measured shifts of Ti, Cr, Fe and Co between gases by 0.45 eV on average, or 18% (HSE06 by 0.30 eV). The scale of Zr is set in a metallic crystal, and carries over to other materials less well. On such scales r²SCAN's binding energies of gases were off from measurements by -0.1 to +0.1 eV for Sn, -1.2 to -0.3 eV for Ti, -1.1 to -0.3 eV for Cr, +0.3 to +0.4 eV for Fe and +0.2 to +0.9 eV for Co (at most 0.3%), and no other element was tested. A distance between such a line and another element's has that error too, and shifts between like compounds should be surer. On the molecules by which we chose the PAW files, r²SCAN's shifts differed on average from those of all-electron PySCF, whose whole core relaxes, by 0.29 eV for S (6%; 6 molecules; 0.05 eV in the final-state part alone), 0.05 eV for C (1%; 10 molecules; 0.03 eV in the final-state part alone), 0.05 eV for Zr (2%; 4 molecules; 0.05 eV in the final-state part alone) and 0.03 eV for O (2%; 8 molecules; 0.05 eV in the final-state part alone). In tests on a few insulators and semiconductors, a line moved by 0.03 eV on average and 0.16 at most with the holes twice as far apart, at the same coverage (21 holes, in PBEsol); by 0.03 eV on average and 0.10 at most with a thicker slab (9 holes, in PBEsol); by 0.01 eV on average and 0.08 at most with a finer k-mesh (15 holes, in PBEsol); by 0.03 eV on average and 0.13 at most with a cutoff of 600 eV and exact projectors (9 holes, in r²SCAN). Between our thin slabs of one compound, the distance of the substrate's own lines from each other varies by up to about 0.4 eV (0.7 in SrTiO₃). No shift of a surface species from a free molecule was checked against measurements, and such a one also has the error of the face's vacuum level. The lines are for this coverage, and include the field of the species in the other cells. In three PBEsol tests outside metals, a quarter of the coverage moved a line by 0.14 to 0.37 eV, or 14 to 27% of the species' change to the vacuum level. A line also depends on its structure: bonds 0.02 Å shorter moved one molecule's Hf 4f by 0.22 eV.", "substrate": {"about": "Its own lines are of a hole on one atom near the clean slab's middle, which is only 4 Å under its outermost atoms, moved by their initial-state shifts to the mean of that element's atoms there.", "binding_energy_eV": {"Zr 3d5/2": {"r²SCAN": 186.73, "HSE06": 186.76, "PBEsol": 186.43}, "O 1s": {"r²SCAN": 535.15, "HSE06": 535.18, "PBEsol": 535.34}}, "standard_deviation_of_those_atoms'_levels_in_r²SCAN_eV": {"Zr": 0.09, "O": 0.29}, "electronic_permittivity_in_the_slab's_middle_in_r²SCAN": 4.9, "change_of_the_vacuum_level_from_the_clean_face's_in_r²SCAN_eV": -0.31}, "lines": [{"line": "S 2p3/2", "atom": "S1", "which_is": "S in EtSH, bonded to H and C, and to Zr of the surface", "atoms_like_it_with_itself": 1, "bond_lengths_ang": {"H": [1.37], "C": [1.82], "surface Zr": [2.82]}, "hydrogen_bonds": ["donated to O, 1.88 Å from the H"], "height_over_the_clean_face's_outermost_heavy_atom_ang": 1.6, "binding_energy_eV": {"r²SCAN": 168.3, "HSE06": 168.37, "PBEsol": 168.31}, "shifts": [{"from": "free EtSH's S bonded to H and C", "eV": {"r²SCAN": -0.87, "HSE06": -0.82, "PBEsol": -0.9}, "initial-state_part_in_r²SCAN_eV": 0.85, "final-state_part_in_r²SCAN_eV": -1.72}], "in_r²SCAN": {"bader_charge_without_and_with_the_hole_e": [-0.19, -0.14], "species'_gain_of_bader_electrons_with_the_hole": 0.23, "correction_for_the_hole's_images_already_included_eV": 2.55}}, {"line": "C 1s", "atom": "C2", "which_is": "C in EtSH, bonded to 2 H, C and S", "atoms_like_it_with_itself": 1, "bond_lengths_ang": {"H": [1.09, 1.1], "C": [1.52], "S": [1.82]}, "height_over_the_clean_face's_outermost_heavy_atom_ang": 2.0, "binding_energy_eV": {"r²SCAN": 290.87, "HSE06": 290.93, "PBEsol": 290.83}, "shifts": [{"from": "free EtSH's C bonded to 2 H, C and S", "eV": {"r²SCAN": -0.67, "HSE06": -0.62, "PBEsol": -0.75}, "initial-state_part_in_r²SCAN_eV": 0.76, "final-state_part_in_r²SCAN_eV": -1.43}], "in_r²SCAN": {"bader_charge_without_and_with_the_hole_e": [-0.04, -1.06], "species'_gain_of_bader_electrons_with_the_hole": 0.17, "correction_for_the_hole's_images_already_included_eV": 2.63}}, {"line": "C 1s", "atom": "C3", "which_is": "C in EtSH, bonded to 3 H and C", "atoms_like_it_with_itself": 1, "bond_lengths_ang": {"H": [1.09, 1.09, 1.09], "C": [1.52]}, "height_over_the_clean_face's_outermost_heavy_atom_ang": 2.5, "binding_energy_eV": {"r²SCAN": 290.16, "HSE06": 290.18, "PBEsol": 290.12}, "shifts": [{"from": "free EtSH's C bonded to 3 H and C", "eV": {"r²SCAN": -0.74, "HSE06": -0.73, "PBEsol": -0.8}, "initial-state_part_in_r²SCAN_eV": 0.41, "final-state_part_in_r²SCAN_eV": -1.15}], "in_r²SCAN": {"bader_charge_without_and_with_the_hole_e": [0.05, -1.1], "species'_gain_of_bader_electrons_with_the_hole": 0.12, "correction_for_the_hole's_images_already_included_eV": 2.73}}, {"line": "Zr 3d5/2", "atom": "Zr4", "which_is": "surface Zr bonded to 6 O, and to S of the species", "atoms_like_it_with_itself": 1, "bond_lengths_ang": {"O": [2.09, 2.09, 2.12, 2.17, 2.24, 2.3], "species S": [2.82]}, "height_over_the_clean_face's_outermost_heavy_atom_ang": -1.1, "binding_energy_eV": {"r²SCAN": 186.82, "HSE06": 186.87, "PBEsol": 186.49}, "shifts": [{"from": "the substrate's own line", "eV": {"r²SCAN": 0.09, "HSE06": 0.1, "PBEsol": 0.07}, "initial-state_part_in_r²SCAN_eV": 0.13, "final-state_part_in_r²SCAN_eV": -0.04}], "in_r²SCAN": {"bader_charge_without_and_with_the_hole_e": [2.62, 2.63], "correction_for_the_hole's_images_already_included_eV": 2.22}}], "agreement_of_the_functionals": {"shifts_whose_sign_they_agree_on": 3, "shifts_whose_sign_they_disagree_on": 0, "other_shifts_within_0.1_eV_of_zero_in_one_or_more": 1, "their_mean_span": "0.08 eV, or 13% of the shifts' mean size"}, "clean_face's_top_atoms'_binding_energies_in_r²SCAN_eV": ["Zr bonded to 6 O, 1.4 Å deep: 186.75", "Zr bonded to 7 O, 1.4 Å deep: 186.50"], "structure": {"about": "In Å, with z along the outward normal. The atoms with lines are numbered, and the rest of the species and the slab's nearest atoms follow.", "cell_ang": [[11.97, 0.0, 0.0], [-4.981, 11.115, 0.0], [0.0, 0.0, 23.0]], "atoms": ["S1 0.00 0.00 0.00", "C2 1.56 -0.85 0.40", "C3 1.33 -2.27 0.86", "Zr4 -0.75 -0.55 -2.66", "H 2.28 -2.73 1.15", "H 0.67 -2.30 1.73", "H 0.90 -2.89 0.07", "H 2.06 -0.26 1.17", "H 2.21 -0.81 -0.49", "H 0.57 1.14 -0.50", "O 1.35 2.45 -1.59", "O -0.71 -0.93 -4.72", "O -1.96 -2.14 -2.04", "O 1.28 0.03 -2.90", "O 0.51 -2.31 -2.50", "O -2.78 -0.09 -3.50", "O -1.38 1.59 -2.12", "O 0.72 -4.89 -1.60", "Zr 2.42 -1.78 -3.05", "O 4.29 -2.19 -2.13", "Zr -0.14 3.43 -2.52", "Zr 2.50 1.69 -3.06", "Zr -0.80 -4.00 -2.50", "Zr -3.82 -2.01 -3.02", "Zr -2.44 -0.03 -5.62", "Zr -3.23 1.94 -3.03", "O 4.35 1.61 -2.04"]}, "run_times": ["the ground state of a slab in VASP, in PBEsol and then r²SCAN and then HSE06, with its answer to a field (117 atoms): 3,616 s on 16 vCPUs (AMD EPYC).", "a core hole of a slab in VASP, in PBEsol and then r²SCAN and then HSE06, 4 runs (117 atoms): 1,732 to 1,756 s each on 16 vCPUs (AMD EPYC, Intel Xeon)."]}